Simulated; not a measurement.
{"formula": "RhCu5Au4", "space_group": "P4/mmm", "property": "band gap", "method": {"name": "HSE06, without phonons or spin–orbit coupling", "program": "dft", "known_error": "In our tests HSE06 closed several narrow gaps, of up to 0.3 eV, and an optical one of 0.75 eV. A zero can also be false where the real crystal has a lower symmetry."}, "notes": ["An atomic sphere holds only a third to three quarters of a 4d or 5d ion's spin.", "The remaining notes are on the crystal's structure and ground state.", "The magnetic orders were compared without spin–orbit coupling, which is strong on Rh, and can change which is lowest.", "r²SCAN can give a metal moments that are too large, or that the real one lacks, and can choose the wrong order."], "caution": "The crystal's structure or ground state is in some doubt; see the notes after the results.", "structure": {"cell": {"a": 2.826, "c": 17.736}, "sites": [["Rh", "1a", 0, 0, 0], ["Cu", "1d", 0.5, 0.5, 0.5], ["Cu", "2h", 0.5, 0.5, 0.0916], ["Cu", "2h", 0.5, 0.5, 0.2953], ["Au", "2g", 0, 0, 0.1932], ["Au", "2g", 0, 0, 0.3978]], "relaxed_in": "r²SCAN", "starting_structure": "a calculated one from the Alexandria database"}, "values": {"band_gap_eV": 0.0, "sizes_of_the_largest_moments_within_atomic_spheres_μB": {"Rh": 0.87}}, "ground_state": {"method": "r²SCAN", "program": "dft", "energy_above_hull_meV_per_atom": 29, "band_gap_eV": 0.0, "band_gap_with_spin_orbit_eV": 0.0, "magnetic_order": "antiferromagnetic", "kind_of_order_is_decided_in_this_method": false}, "notes_on_the_results": {"notes": ["The remaining notes are on the crystal's structure and ground state.", "The magnetic order is undecided, since the lowest states are too close to rank with confidence."]}, "run_times": {"this_property": ["HSE06 single point with band energies (20 atoms, 98 k-points, bands at 12 k-points, spin-polarised): 91 s on 32 vCPUs (AMD EPYC).", "HSE06 single point (20 atoms, 98 k-points, spin-polarised): 2.6 min on 16 vCPUs (AMD EPYC).", "Together these used 91 vCPU-minutes."]}}